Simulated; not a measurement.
{"material": "SnSe₂ on MoSe₂", "family": "stacked monolayers of unlike semiconductors", "design": {"first": "MoSe2", "second": "SnSe2"}, "what": "The band offsets of one monolayer on another. The barrier for an electron is the second sheet's conduction edge less the first's, and for a hole the first's valence edge less the second's. Where a sheet's two faces are of different elements, the one named last faces the other sheet. A polar sheet's free structure may be given either way up. No sheet's stability was tested. Structures are Cartesian, in Å.", "method": "Each free sheet is relaxed in r²SCAN+rVV10 within its structure type, after a rough relaxation in PBEsol. Its band edges against the vacuum are HSE06's, with r²SCAN's shift by spin–orbit coupling. A slightly strained common cell, relaxed in r²SCAN+rVV10, adds the dipole that joining makes. It stands for a twisted or incommensurate stack, on which the spacing and binding depend. The sheets' mixing of states and screening of each other are left out, as are excitons, and an alloy is one ordered cell. All is in VASP, without spin polarisation.", "check_against_measurements": {"summary": "No barrier for electrons was scored against a measurement in this family. Five between dichalcogenides of Mo, W or Pt were missed by 0.07 eV on average (Baranowski 2017, Li 2021, Catanzaro 2023, Zhao 2024, Zhang 2025). The one that was found for another sheet, from MoS₂ into BN, is converted from two measurements for holes that disagree (Xing 2020, Huberich 2026), and the calculation is 1.3 eV under their mean. The barrier for holes failed its check, mostly through doubtful measurements that it missed by up to 2.8 eV, as from WSe₂ into SnS₂ (Zribi 2019). It was 0.4 to 0.5 eV too small into BN from three dichalcogenides (Ulstrup 2019, Sushko 2020, Magorrian 2022), and 0.4 too large from MoSe₂ into PbI₂ (Xiao 2020). From WS₂ into GaS it is 0.97 eV, against 0.58 for stoichiometric GaS and 0.92 for a sulphur-poor film (Lu 2021). The least change below is a guess from those misses. No binding energy was checked.", "properties": {"barrier for electrons": {"bar": "unchecked", "least_change_taken_as_resolved": "0.6 eV"}}, "failed": {"barrier for holes": "an error in a change of 1.12 eV, against a bar of 0.35 and 1.07 for predicting no change, mostly through three doubtful measurements among nine"}}, "first": {"name": "MoSe2", "formula": "MoSe2", "structure_type": "trigonal prisms, like MoS₂", "edges_against_the_facing_vacuum_eV": {"r2SCAN": {"valence": -5.551, "conduction": -3.987}, "HSE06": {"valence": -5.744, "conduction": -3.84}, "HSE06_with_spin_orbit_shift": {"valence": -5.643, "conduction": -3.849}}, "edges_in_this_cell's_zone": ["K", "K"], "gap_eV": 1.795, "least_direct_gap_eV": 1.795, "vacuum_rise_from_far_to_facing_side_eV": 0.0, "before_relaxing": {"symbols": ["Se", "Mo", "Se"], "cell": [[3.3536, 0.0, 0.0], [-1.6768, 2.904303, 0.0], [0.0, 0.0, 17.349461]], "positions": [[-0.0, 1.936202, 7.0], [0.0, 0.0, 8.674731], [-0.0, 1.936202, 10.349461]]}, "relaxed": {"symbols": ["Se", "Mo", "Se"], "cell": [[3.307754, 0.0, 0.0], [-1.653877, 2.864599, 0.0], [0.0, 0.0, 17.318361]], "positions": [[-0.0, 1.909733, 7.0], [-0.0, 0.0, 8.65918], [-0.0, 1.909733, 10.318361]]}}, "second": {"name": "SnSe2", "formula": "SnSe2", "structure_type": "octahedra, like CdI₂", "edges_against_the_facing_vacuum_eV": {"r2SCAN": {"valence": -6.34, "conduction": -5.214}, "HSE06": {"valence": -6.574, "conduction": -5.08}, "HSE06_with_spin_orbit_shift": {"valence": -6.52, "conduction": -5.068}}, "edges_in_this_cell's_zone": ["Γ", "M"], "gap_eV": 1.452, "least_direct_gap_eV": 1.83, "vacuum_rise_from_far_to_facing_side_eV": -0.0, "before_relaxing": {"symbols": ["Se", "Sn", "Se"], "cell": [[3.7037, 0.0, 0.0], [-1.85185, 3.207498, 0.0], [0.0, 0.0, 16.922763]], "positions": [[-0.0, 2.138332, 7.0], [0.0, 0.0, 8.461381], [1.85185, 1.069166, 9.922763]]}, "relaxed": {"symbols": ["Se", "Sn", "Se"], "cell": [[3.819432, 0.0, 0.0], [-1.909716, 3.307725, 0.0], [0.0, 0.0, 17.158352]], "positions": [[-0.0, 2.20515, 7.0], [-0.0, 0.0, 8.579176], [1.909716, 1.102575, 10.158352]]}}, "alignment": "type II, with electrons in SnSe₂ and holes in MoSe₂, 0.59 eV apart", "barriers_from_first_into_second_eV": {"electron": -1.209, "hole": 0.866}, "stack": {"principal_strains": [[-0.0, -0.0], [0.0, 0.0]], "spacing_A": 3.522, "rigid_binding_meV_per_A2": 14.93, "rise_of_second_sheet_by_the_dipole_eV": 0.01, "before_relaxing": {"symbols": ["Se", "Mo", "Se", "Se", "Mo", "Se", "Se", "Mo", "Se", "Se", "Mo", "Se", "Se", "Sn", "Se", "Se", "Sn", "Se", "Se", "Sn", "Se"], "cell": [[6.615479, 0.0, 0.0], [-3.307739, 5.729173, 0.0], [0.0, 0.0, 23.752713]], "positions": [[0.0, 1.909725, 7.0], [0.0, 0.0, 8.65918], [0.0, 1.909725, 10.318361], [-1.65387, 4.774311, 7.0], [-1.65387, 2.864586, 8.65918], [-1.65387, 4.774311, 10.318361], [3.30774, 1.909725, 7.0], [3.30774, 0.0, 8.65918], [3.30774, 1.909725, 10.318361], [1.65387, 4.774311, 7.0], [1.65387, 2.864586, 8.65918], [1.65387, 4.774311, 10.318361], [1.41258, 2.079724, 16.752713], [0.31, 3.989449, 15.173537], [-0.79258, 2.079724, 13.594361], [4.720319, 0.17, 16.752713], [3.61774, 2.079724, 15.173537], [2.51516, 0.17, 13.594361], [-1.89516, 3.989449, 16.752713], [0.31, 0.17, 15.173537], [2.51516, 3.989449, 13.594361]]}, "relaxed": {"symbols": ["Se", "Mo", "Se", "Se", "Mo", "Se", "Se", "Mo", "Se", "Se", "Mo", "Se", "Se", "Sn", "Se", "Se", "Sn", "Se", "Se", "Sn", "Se"], "cell": [[6.615479, 0.0, 0.0], [-3.307739, 5.729173, 0.0], [0.0, 0.0, 24.002215]], "positions": [[0.000123, 1.909594, 7.0], [-0.000226, -0.000489, 8.658876], [0.003267, 1.909201, 10.314545], [-1.654126, 4.774067, 7.000419], [4.9618, 2.863748, 8.65932], [-1.654974, 4.77205, 10.319945], [3.307676, 1.909719, 7.000416], [3.3065, 0.000433, 8.659543], [3.308278, 1.909942, 10.322048], [1.653601, 4.774394, 7.000246], [1.654708, 2.865166, 8.658872], [1.650865, 4.776568, 10.317889], [1.412394, 2.079698, 17.000866], [0.309672, 3.989828, 15.423462], [-0.796491, 2.080473, 13.842823], [4.72112, 0.169324, 17.001442], [3.61812, 2.079959, 15.422316], [2.516587, 0.171499, 13.838875], [-1.894552, 3.990618, 17.002215], [0.310265, 0.169547, 15.423599], [2.517314, 3.987499, 13.840142]]}}, "run_times": ["r²SCAN+rVV10 relaxation of a free sheet in VASP, on 10×10 k-points (3 atoms): 293 s on 16 vCPUs (Intel Xeon).", "r²SCAN and HSE06 bands of a free sheet in VASP, on 18×18 k-points (3 atoms): 258 s on 16 vCPUs (Intel Xeon).", "r²SCAN bands of a free sheet with spin–orbit coupling in VASP, on 36×36 k-points (3 atoms): 449 s on 16 vCPUs (Intel Xeon).", "r²SCAN+rVV10 relaxation of a free sheet in VASP, on 8×8 k-points (3 atoms): 211 s on 16 vCPUs (AMD EPYC).", "r²SCAN and HSE06 bands of a free sheet in VASP, on 12×12 k-points (3 atoms): 139 s on 16 vCPUs (Intel Xeon).", "r²SCAN bands of a free sheet with spin–orbit coupling in VASP, on 24×24 k-points (3 atoms): 206 s on 16 vCPUs (AMD EPYC).", "r²SCAN+rVV10 search for the stack's spacing in VASP, on 4×4 k-points (21 atoms): 546 s on 16 vCPUs (Intel Xeon).", "r²SCAN+rVV10 relaxation of the stack in VASP, on 4×4 k-points (21 atoms): 459 s on 16 vCPUs (AMD EPYC).", "r²SCAN+rVV10 energy and dipole of the stack in VASP, on 4×4 k-points (21 atoms): 283 s on 16 vCPUs (AMD EPYC).", "r²SCAN+rVV10 energy and dipole of the stack's lower sheet in VASP, on 4×4 k-points (12 atoms): 151 s on 16 vCPUs (AMD EPYC).", "r²SCAN+rVV10 energy and dipole of the stack's upper sheet in VASP, on 4×4 k-points (9 atoms): 82 s on 16 vCPUs (AMD EPYC)."]}